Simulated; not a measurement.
{"formula": "Cs2CeCl6", "space_group": "Fm-3m", "property": "band gap", "method": {"name": "HSE06, without phonons or spin–orbit coupling, but for the values that name the coupling", "program": "dft", "known_error": "In our three tests on gaps that end in an empty f level, HSE06 without spin–orbit coupling lay 0 to 1.1 eV above the measured optical gap."}, "structure": {"cell": {"a": 10.497}, "sites": [["Cs", "8c", 0.25, 0.25, 0.25], ["Ce", "4a", 0, 0, 0], ["Cl", "24e", 0.2493, 0, 0]], "relaxed_in": "r²SCAN+rVV10", "starting_structure": "a calculated one from the Alexandria database"}, "values": {"band_gap_eV": 3.35, "gap_type": "direct", "valence_top_at": "Γ", "conduction_bottom_at": "Γ", "least_direct_gap_eV": 3.35, "band_gap_with_spin_orbit_eV": 3.26}, "ground_state": {"method": "r²SCAN+rVV10", "program": "dft", "energy_above_hull_meV_per_atom": 8, "band_gap_eV": 1.97, "magnetic_order": "none"}, "notes_on_the_results": {"notes": ["The gap with spin–orbit coupling is HSE06's, less the 0.09 eV that the coupling takes from the gap in r²SCAN on this structure.", "The remaining notes are on the crystal's structure and ground state.", "The crystal lies 8 meV per atom above another structure of this formula, one from the Materials Project in space group P-3m1."]}, "run_times": {"this_property": ["HSE06 single point with band energies (9 atoms, 3×3×3 k-mesh, bands at 3 k-points): 40 s on 16 vCPUs (Intel Xeon).", "r²SCAN single point, 2 runs (9 atoms): 9 s (3×3×3 k-mesh) and 22 s (5×5×5 k-mesh) on 4 vCPUs (Intel Xeon).", "r²SCAN single point with band energies, 2 runs (9 atoms, 3×3×3 k-mesh): 7 s (bands at 2 k-points) and 23 s (bands at 20 k-points) on 4 vCPUs (Intel Xeon).", "r²SCAN+SOC single point with band energies (9 atoms, 3×3×3 k-mesh, with a search for the band edges over many further k-points): 9 s on 16 vCPUs (Intel Xeon).", "Together these used 17 vCPU-minutes.", "Of these, the runs added for a study of the band edges with spin–orbit coupling (methods run: r²SCAN, r²SCAN+SOC) used 6.5 vCPU-minutes.", "A calculation may also rest on runs that weren't added for it."]}}